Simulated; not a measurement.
{"formula": "Rb2SnBr2Cl4", "space_group": "I4/mmm", "property": "spin–orbit splittings at the band edges", "method": {"name": "r²SCAN with spin–orbit coupling", "program": "dft", "known_error": "In our tests on 11 semiconductors with no atom heavier than tellurium, r²SCAN's split-off energies were typically 5% under the measured ones (in Carrier and Wei, arXiv:cond-mat/0403409), while its gaps are usually too narrow, and its spin splittings have had only one test against measurement (Sakano et al., arXiv:1205.3005)."}, "notes": ["The bands, and so the gap, were made self-consistent with spin–orbit coupling, with no atom moved.", "The crystal has an inversion, which with time reversal keeps every level twofold, so no band's spins are split.", "The remaining notes are on the crystal's structure and ground state.", "The gap of a halide in r²SCAN+rVV10 is typically 25 to 35% too narrow, by our tests."], "structure": {"cell": {"a": 7.228, "c": 10.226}, "sites": [["Rb", "4d", 0, 0.5, 0.25], ["Sn", "2a", 0, 0, 0], ["Br", "4e", 0, 0, 0.2538], ["Cl", "8h", 0.2399, 0.2399, 0]], "relaxed_in": "r²SCAN+rVV10", "starting_structure": "a calculated one from the Alexandria database"}, "values": {"r²SCAN_gap_without_the_coupling_eV": 2.32, "r²SCAN_gap_with_the_coupling_eV": 2.23, "valence_top_at": "Γ", "conduction_bottom_at": "Γ", "valence_spin_splitting_meV": 0, "valence_spin_splitting_coefficient_α_eV_Å": 0, "conduction_spin_splitting_meV": 0, "conduction_spin_splitting_coefficient_α_eV_Å": 0}, "ground_state": {"method": "r²SCAN+rVV10", "program": "dft", "energy_above_hull_meV_per_atom": 5, "magnetic_order": "none"}, "notes_on_the_results": {"notes": ["Without the coupling, neither edge is a threefold level that lies clear of the other bands, so no split-off energy is given."]}, "run_times": {"this_property": ["r²SCAN single point, 2 runs (9 atoms): 12 s (75 k-points) and 16 s (5×5×5 k-mesh) on 4 vCPUs (Intel Xeon).", "r²SCAN single point with band energies, 2 runs (9 atoms, 75 k-points): 13 s (bands at 3 k-points) and 24 s (bands at 42 k-points) on 4 vCPUs (Intel Xeon).", "r²SCAN+SOC single point with band energies (9 atoms, 75 k-points, with a search for the band edges over many further k-points): 12 s on 16 vCPUs (AMD EPYC).", "Together these used 7.5 vCPU-minutes."]}}